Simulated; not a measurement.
{"formula": "C18H26N4O10S2", "space_group": "P-1", "property": "relaxed structure and formation energy", "method": {"name": "r²SCAN+rVV10", "program": "dft", "known_error": "On molecular and organic crystals with hydrogen in our tests, none with a Hubbard U, it put 14 formation energies 0.1 eV per atom below their measured enthalpies, and made volumes 5% too small, on average. Its competing phases and elements may have used any of our builds. Put on one zero, their energies agreed within 0.13 meV per atom in nine of ten, but about one magnetic run in fifty ended in another state."}, "notes": ["The hull is built from a list of measured and predicted phases of these elements, in the same method. Most of those were relaxed by a learned potential and then loosely by DFT, which in a few left the potential's cell as it was.", "The formation energy leaves out zero-point energy, which matters with so much hydrogen, and in our tests those of compounds rich in N–H bonds lay 0.06 to 0.19 eV per atom below their measured enthalpies.", "The cohesive energy is relative to free atoms, and not to free molecules.", "An organic compound can lie far above the hull and still keep, since its bonds change only over high barriers.", "The groups are judged by their atoms' distances, and leave out bonds to metals.", "A label such as C1 counts that element's sites, in the structure's order.", "The formation energy is relative to graphite, H₂ molecules, O₂ molecules, N₂ molecules and orthorhombic S₈.", "Our list of phases has no other structure of this formula, so none was compared.", "In a crystal of molecules, the gap in r²SCAN+rVV10 was typically 35 to 45% narrower than by G₀W₀ in our tests."], "structure": {"cell": {"a": 6.974, "b": 8.607, "c": 9.415, "alpha": 80.2, "beta": 88.1, "gamma": 71.31}, "sites": [["C", "2i", 0.0663, 0.3346, 0.4815], ["C", "2i", 0.1212, 0.6595, 1.0037], ["C", "2i", 0.1336, 0.5685, 0.5546], ["C", "2i", 0.1491, 0.5559, 0.1343], ["C", "2i", 0.1988, 0.4026, 0.5352], ["C", "2i", 0.2205, 0.5999, 0.8813], ["C", "2i", 0.2733, 0.6438, 0.6169], ["C", "2i", 0.2758, 0.3894, 0.1475], ["C", "2i", 0.3689, 0.3351, 0.0273], ["H", "2i", 0.0233, 0.7875, 0.9902], ["H", "2i", 0.0724, 0.6026, 0.2279], ["H", "2i", 0.1188, 0.2049, 0.4677], ["H", "2i", 0.0956, 0.8135, 0.7451], ["H", "2i", 0.1257, 0.0784, 0.7573], ["H", "2i", 0.2513, 0.044, 0.9009], ["H", "2i", 0.28, 0.7543, 0.5433], ["H", "2i", 0.2988, 0.3045, 0.2487], ["H", "2i", 0.3533, 0.3259, 0.5642], ["H", "2i", 0.4233, 0.389, 0.8149], ["H", "2i", 0.4274, 0.5568, 0.6308], ["H", "2i", 0.4682, 0.21, 0.0247], ["H", "2i", 0.4467, 0.0344, 0.7244], ["O", "2i", 0.0817, 0.972, 0.3063], ["O", "2i", 0.2446, 0.0923, 0.799], ["O", "2i", 0.2793, 0.9745, 0.0879], ["O", "2i", 0.3753, 0.7343, 0.2794], ["O", "2i", 0.4111, -0.0028, 0.3179], ["N", "2i", 0.2018, 0.6986, 0.7532], ["N", "2i", 0.3406, 0.4389, 0.8985], ["S", "2i", 0.2813, 0.9143, 0.2426]], "relaxed_in": "r²SCAN+rVV10", "before_relaxation": {"source": "a measured one from the Crystallography Open Database", "space_group": "P-1", "cell": {"a": 7.172, "b": 9.147, "c": 9.511, "alpha": 80.37, "beta": 87.66, "gamma": 68.26}, "sites": [["C", "2i", 0.0638, 0.3409, 0.487], ["C", "2i", 0.1276, 0.6565, 0.9964], ["C", "2i", 0.1318, 0.559, 0.5541], ["C", "2i", 0.1569, 0.5601, 0.1269], ["C", "2i", 0.1936, 0.3997, 0.5401], ["C", "2i", 0.2224, 0.5922, 0.8764], ["C", "2i", 0.2709, 0.6253, 0.6143], ["C", "2i", 0.2781, 0.3989, 0.1422], ["C", "2i", 0.3661, 0.34, 0.0261], ["H", "2i", 0.0455, 0.7638, 0.9874], ["H", "2i", 0.095, 0.603, 0.2064], ["H", "2i", 0.1077, 0.2335, 0.4787], ["H", "2i", 0.108, 0.78, 0.74], ["H", "2i", 0.163, 0.055, 0.765], ["H", "2i", 0.263, 0.023, 0.8843], ["H", "2i", 0.2818, 0.7125, 0.5452], ["H", "2i", 0.2975, 0.3336, 0.2308], ["H", "2i", 0.3243, 0.3313, 0.5668], ["H", "2i", 0.404, 0.394, 0.821], ["H", "2i", 0.4036, 0.5427, 0.6301], ["H", "2i", 0.447, 0.2324, 0.0345], ["H", "2i", 0.5, 0.019, 0.719], ["O", "2i", 0.0692, 0.985, 0.2998], ["O", "2i", 0.2647, 0.0635, 0.7984], ["O", "2i", 0.2664, 0.9842, 0.0903], ["O", "2i", 0.3659, 0.7575, 0.2736], ["O", "2i", 0.3849, 0.004, 0.3154], ["N", "2i", 0.1997, 0.6828, 0.7485], ["N", "2i", 0.3394, 0.4348, 0.8961], ["S", "2i", 0.2657, 0.9276, 0.2392]]}}, "values": {"formation_energy_eV_per_atom": -0.45, "energy_above_hull_meV_per_atom": 157, "cohesive_energy_eV_per_atom": 4.67, "band_gap_eV": 3.19, "gap_is_direct": false, "least_direct_gap_eV": 3.24, "density_g_per_cm3": 1.65, "volume_Å3_per_atom": 8.79, "magnetic_order": "none", "covalent_groups_of_non_metals_per_formula_unit": {"C18H20N4": 1, "H2O": 2, "HSO4": 2}, "dimensions_of_bonding": 0, "is_polar": false, "nearest_neighbours_Å": {"H–O": 0.97, "H–N": 1.02, "C–H": 1.08, "C–N": 1.34, "C–C": 1.36, "O–S": 1.46}, "neighbours": {"C1, C2, C4, C5 and C8": "1 H at 1.08 to 1.09 Å and 2 C at 1.36 to 1.41 Å (C–C–C 118 to 121°)", "C3": "3 C (2 at 1.39 and 1 at 1.51 Å)", "C6": "2 N at 1.34 and 1.36 Å and 1 C at 1.41 Å", "C7": "2 H at 1.09 Å (107° apart), 1 N at 1.46 Å and 1 C at 1.51 Å (N–C–C 112°)", "C9": "1 H at 1.08 Å, 1 N at 1.36 Å and 1 C at 1.36 Å (N–C–C 121°)", "H1, H2, H3, H7, H8, H9, H11 and H12": "1 C at 1.08 to 1.09 Å", "H4 and H10": "1 N at 1.02 to 1.03 Å, facing 1 O at 1.78 to 1.86 Å (N–H···O 160 to 169°)", "H5 and H6": "1 O at 0.97 to 0.98 Å, facing 1 O at 1.76 to 1.78 Å (O–H···O 173°)", "H13": "1 O at 1.03 Å, facing 1 O at 1.53 Å (O–H···O 173°)", "O1, O3 and O4": "1 S at 1.46 to 1.47 Å", "O2": "2 H at 0.97 and 0.98 Å (107° apart)", "O5": "1 H at 1.03 Å and 1 S at 1.57 Å", "N1 and N2": "1 H at 1.02 to 1.03 Å and 2 C at 1.34 to 1.46 Å (C–N–C 123 to 126°)", "S": "4 O (2 at 1.46, 1 at 1.47 and 1 at 1.57 Å)"}, "lowest_mixture_of_other_formulas": [{"formula": "(NH4)2CO3·H2O", "space_group": "Pnma", "share_of_atoms": 0.425, "formation_energy_eV_per_atom": -0.855, "structure_is_from": "OQMD"}, {"formula": "C", "share_of_atoms": 0.275}, {"formula": "H2O", "space_group": "R-3", "share_of_atoms": 0.175, "formation_energy_eV_per_atom": -1.067, "structure_is_from": "the Materials Project"}, {"formula": "(NH4)2S5", "space_group": "P2_1/c", "share_of_atoms": 0.094, "formation_energy_eV_per_atom": -0.3, "structure_is_from": "the Materials Project"}, {"formula": "(NH4)2SO4", "space_group": "Pna2_1", "share_of_atoms": 0.031, "formation_energy_eV_per_atom": -0.92, "structure_is_from": "the Materials Project"}], "energy_above_that_mixture_meV_per_atom": 157}, "measured": ["Measured at an unlisted temperature: a = 7.172 Å, b = 9.147 Å, c = 9.511 Å, α = 80.37°, β = 87.66° and γ = 68.26° (Gao et al., Acta Crystallographica E, 2010; COD 2228556). The relaxed volume is 7.7% smaller. In the measured cell, the relaxed fractional coordinates put every atom but H within 0.25 Å of its measured place, and every H within 0.38 Å. A measured place of H is often rough, above all where it was found with X-rays, which hardly see H and put it too near the atom that it is bonded to."], "notes_on_the_results": {"notes": ["DFT reaches this structure both by itself and after a learned potential has taken the relaxation's first steps. No distortion of lower symmetry was looked for, except any that an order of spins or orbitals brings, so the crystal may be unstable against one.", "Its volume ends 8% smaller than in the measured structure from which it began. The calculation leaves out thermal and zero-point expansion.", "The strongest bonds, judged by their lengths, form separate C₁₈H₂₀N₄, HSO₄ and H₂O groups, and the shortest contact between those is H–O at 1.53 Å. Between atoms other than H it is O–O at 2.55 Å.", "No moments survive from a start with parallel spins.", "The band gap is indirect, from the zone-boundary point k = (0, 0.5, 0) to the zone-boundary point k = (0, 0.5, 0.5). The least direct gap lies at a point near k = (0, 0.45, −0.29). Here k is in the reciprocal axes of the conventional cell."]}, "run_times": {"relaxation_and_ground_state": ["The learned potential PET-MAD, first guess at the structure, which DFT may not use (60 atoms): 47 s on 4 vCPUs (AMD EPYC).", "r²SCAN+rVV10 single point, 2 runs (60 atoms, 24 k-points, spin-polarised): 10 s each on 16 vCPUs (AMD EPYC).", "r²SCAN+rVV10 relaxation, 5 runs (60 atoms): from 9 s (12 k-points, 2 steps) to 58 s (24 k-points, 15 steps) on 16 vCPUs, summing to 1.9 min.", "r²SCAN+rVV10 single point with band energies, 3 runs (60 atoms, 24 k-points): from 7 s (bands at 15 k-points) to 51 s (bands at 84 k-points) on 16 vCPUs, summing to 81 s.", "Together these used 61 vCPU-minutes."]}}